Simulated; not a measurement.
{"formula": "Ca3Si9B36C", "space_group": "R3m", "property": "relaxed structure and formation energy", "method": {"name": "r²SCAN", "program": "dft", "known_error": "On alloys and other crystals with few anions or none in our tests, it missed measured formation enthalpies by 0.05 eV per atom and volumes by 1.5% on average. Its competing phases and elements may have used one too. Put on one zero, their energies agreed within 0.13 meV per atom in nine of ten, but about one magnetic run in fifty ended in another state."}, "notes": ["A learned potential took the relaxation's first steps, and DFT finished it. No distortion of lower symmetry was looked for, except any that an order of spins or orbitals brings, so the crystal may be unstable against one.", "The hull is built from a list of measured and predicted phases of these elements, in the same method. Most of those were relaxed by a learned potential and then loosely by DFT, which in a few left the potential's cell as it was.", "A label such as Si1 counts that element's sites, in the structure's order.", "Our list of phases has no other structure of this formula, so none was compared.", "The gap in r²SCAN is typically 20 to 30% too narrow, by our tests."], "structure": {"cell": {"a": 10.146, "c": 16.558}, "sites": [["Ca", "9b", 0.1661, 0.8339, 0], ["Si", "3a", 0, 0, 0.0945], ["Si", "3a", 0, 0, 0.2364], ["Si", "3a", 0, 0, 0.7116], ["Si", "9b", 0.1325, 0.8675, 0.2728], ["Si", "9b", 0.1999, 0.8001, 0.7288], ["B", "9b", 0.0858, 0.9142, 0.5632], ["B", "9b", 0.1432, 0.8568, 0.3982], ["B", "9b", 0.1855, 0.8145, 0.6034], ["B", "9b", 0.2366, 0.7634, 0.4367], ["B", "18c", 0.0007, 0.1783, 0.8642], ["B", "18c", 0.0069, 0.2952, 0.5518], ["B", "18c", 0.0393, 0.3631, 0.4505], ["B", "18c", 0.1603, 0.4908, 0.1356], ["C", "3a", 0, 0, 0.6006]], "relaxed_in": "r²SCAN", "before_relaxation": {"source": "a guess, made by putting other elements into another crystal's structure, and relaxing or resizing it with learned potentials", "space_group": "R3m", "cell": {"a": 10.156, "c": 16.494}, "sites": [["Ca", "9b", 0.1661, 0.8339, 0], ["Si", "3a", 0, 0, 0.0949], ["Si", "3a", 0, 0, 0.2362], ["Si", "3a", 0, 0, 0.7128], ["Si", "9b", 0.1325, 0.8675, 0.2724], ["Si", "9b", 0.1999, 0.8001, 0.7293], ["B", "9b", 0.0863, 0.9137, 0.5631], ["B", "9b", 0.143, 0.857, 0.3977], ["B", "9b", 0.1858, 0.8142, 0.604], ["B", "9b", 0.2362, 0.7638, 0.4378], ["B", "18c", 0.0013, 0.1792, 0.8648], ["B", "18c", 0.0072, 0.2962, 0.5522], ["B", "18c", 0.0388, 0.3629, 0.4503], ["B", "18c", 0.1598, 0.4895, 0.1357], ["C", "3a", 0, 0, 0.6005]]}}, "values": {"formation_energy_eV_per_atom": -0.268, "energy_above_hull_meV_per_atom": 0, "cohesive_energy_eV_per_atom": 5.96, "band_gap_eV": 1.87, "gap_is_direct": false, "least_direct_gap_eV": 2.11, "density_g_per_cm3": 2.61, "volume_Å3_per_atom": 10.04, "magnetic_order": "none", "dimensions_of_bonding": 3, "is_polar": true, "nearest_neighbours_Å": {"B–C": 1.63, "B–B": 1.73, "Si–C": 1.84, "Si–B": 1.96, "Si–Si": 2.35, "Ca–B": 2.77}, "neighbours": {"Ca": "12 B at 2.77 to 2.96 Å and 6 Si (4 at 2.87, 1 at 3.31 and 1 at 3.35 Å)", "Si1 and Si2": "4 Si at 2.35 to 2.41 Å and 3 Ca at 3.31 to 3.35 Å", "Si3": "1 C at 1.84 Å and 3 B at 1.96 Å [SiCB₃ tetrahedron, angles 98 to 120°]", "Si4 and Si5": "3 B at 2.04 to 2.09 Å, 1 Si at 2.40 to 2.41 Å and 2 Ca at 2.87 Å", "B1": "1 C at 1.63 Å and 5 B (4 at 1.80 and 1 at 1.88 Å)", "B2": "5 B (1 at 1.76, 2 at 1.79 and 2 at 1.81 Å), 1 Si at 2.09 Å and 2 Ca at 2.95 Å", "B3": "5 B (2 at 1.79, 2 at 1.83 and 1 at 1.88 Å), 1 Si at 2.09 Å and 2 Ca at 2.96 Å", "B4": "5 B (2 at 1.75, 1 at 1.76 and 2 at 1.81 Å) and 1 Si at 1.96 Å", "B5 and B8": "6 B at 1.73 to 1.83 Å and 1 Ca at 2.77 to 2.78 Å", "B6 and B7": "5 B at 1.75 to 1.82 Å, 1 Si at 2.04 to 2.05 Å and 1 Ca at 2.82 to 2.84 Å", "C": "3 B at 1.63 Å and 1 Si at 1.84 Å"}, "lowest_mixture_of_other_formulas": [{"formula": "SiB3", "space_group": "Imma", "share_of_atoms": 0.49, "formation_energy_eV_per_atom": -0.043, "structure_is_from": "the Materials Project"}, {"formula": "CaB6", "space_group": "Pm-3m", "share_of_atoms": 0.429, "formation_energy_eV_per_atom": -0.477, "structure_is_from": "the Materials Project"}, {"formula": "SiC", "space_group": "P6_3mc", "share_of_atoms": 0.041, "formation_energy_eV_per_atom": -0.3, "structure_is_from": "the Materials Project"}, {"formula": "Si", "share_of_atoms": 0.041}], "energy_above_that_mixture_meV_per_atom": -30}, "notes_on_the_results": {"notes": ["The formation energy is relative to fcc Ca, diamond Si, α-rhombohedral B and graphite.", "The relaxed crystal is itself among the listed phases, one built by analogy with a form of Mg₃Si₉B₃₆C.", "No moments survive from a start with parallel spins.", "The band gap is indirect, from the zone-boundary point k = (0.5, 0, 0.5) to Γ. The least direct gap lies at Γ. Here k is in the reciprocal axes of the conventional cell."]}, "run_times": {"relaxation_and_ground_state": ["The learned potential PET-MAD, first guess at the structure, which DFT may not use (49 atoms): 25 s on 4 vCPUs (AMD EPYC).", "r²SCAN single point, 2 runs (49 atoms): 14 s (80 k-points) and 16 s (3×3×3 k-mesh, spin-polarised) on 16 vCPUs (AMD EPYC).", "r²SCAN relaxation (49 atoms, 3×3×3 k-mesh, 6 steps): 16 s on 16 vCPUs (AMD EPYC).", "r²SCAN single point with band energies, 2 runs (49 atoms, 3×3×3 k-mesh): 19 s (bands at 19 k-points) and 23 s (bands at 36 k-points) on 16 vCPUs (AMD EPYC).", "Together these used 25 vCPU-minutes."]}}